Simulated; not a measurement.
{"title": "Al(CH₃)₃(g) → Al(CH₃)₂* + CH₃*, at two bonded surface atoms (bare Al and bare As) on AlAs(110)", "sort": "dissociative adsorption", "process": "epitaxy on AlAs from the vapour, or its doping, pretreatment or contamination", "equation": "Al(CH₃)₃(g) → Al(CH₃)₂* + CH₃*", "surface": "AlAs(110): unreconstructed, and the face of cleavage rather than the usual one of growth. It is clean. The site is two bonded surface atoms (Al and As), which are bare. In the equation, * marks a group on the surface.", "molecules": ["trimethylaluminium"], "series": [{"series": "dissociative adsorption, as the crystal changes (reaction: Al(CH₃)₃(g) → Al(CH₃)₂* + CH₃*; face: (110); cover of the other sites: none; site: two bonded surface atoms)", "what_changes": "the crystal", "here": "AlAs, at two bonded surface atoms (bare Al and bare As)"}, {"series": "dissociative adsorption, as the reaction changes (crystal: AlAs; face: (110); cover of the other sites: none; at two bonded surface atoms (bare Al and bare As))", "what_changes": "the reaction", "here": "Al(CH₃)₃(g) → Al(CH₃)₂* + CH₃*"}, {"series": "dissociative adsorption, as the face changes (reaction: Al(CH₃)₃(g) → Al(CH₃)₂* + CH₃*; crystal: AlAs; cover of the other sites: none)", "what_changes": "the face", "here": "(110), at two bonded surface atoms (bare Al and bare As)"}], "method": {"slab": "The slab has 5 atomic layers, and was built at the bulk's r²SCAN+rVV10 lattice constants. Its lowest layer is held, as is the underside's ending of H. The top's reconstruction and cover were chosen, and weren't tested against others. For this record DFT relaxed all but the 24 held atoms of the slab's 72 (Al₃₀As₃₀H₁₂), in a periodic cell of 12.02 by 11.33 Å at 90° (1.36 nm²) that is 27.5 Å high.", "dft": "Plane-wave PAW DFT in our DFT code, with a cutoff of 510 eV (around which the plane waves fade out), a 2×2 mesh of k-points shifted from Γ by 0.5 and 0.5 of a step, Gaussian smearing of 0.02 eV and a dipole correction. Each gas is one molecule in a box, at the same cutoff. Structures were converged on r²SCAN+rVV10's own forces, to 0.03 eV/Å unless a doubt says otherwise, by our optimiser, in which a learned potential only chooses the next point. Each energy is then a single point with a search for lower electronic states, magnetic ones included. The values in HSE06-D3(BJ), rev-vdW-DF2, RPBE and ωB97M-V are such single points on r²SCAN+rVV10's structures, and not those methods' own minima or saddles. RPBE has no dispersion term, so can put a state that dispersion binds, as it does a large adsorbed molecule, far too high.", "search": "Paths were searched with the potential PET-MAD (PET-MAD-S 1.6, learned from r²SCAN without spin), with D3(BJ) added. From 2 choices of reacting atoms it relaxed 100 poses with the bonds half made, tried to climb from 16 of them to saddles, and drove the bonds from 10 other starts, and found 7 paths, repeats included. The choices were of these sorts: Al(CH₃)₂ goes to the Al atom and CH₃ to the As atom; Al(CH₃)₂ goes to the As atom and CH₃ to the Al atom. 2 of the lowest paths were then tried in DFT. The record gives one that runs downhill from the gas if there is one, and otherwise the lowest, preferring those without side reactions. Each saddle has a negative curvature in DFT, and was followed down on both sides. A lower path, or another reaction altogether, may exist. Any barrier between the gas and the path's start wasn't searched for in DFT. For the product, DFT also began from a like step's form, with this step's elements put in and relaxed on a learned potential.", "zero_point_terms": "They are harmonic, from the vibrations of 19 atoms at and around the reacting bonds, with all the others held. Each is for r²SCAN+rVV10's own states, and needn't suit a method whose value is between others.", "warnings": "The optimiser's points go through the program's interface for dynamics, which can warn of a trajectory's energy whenever the search jumps to an unrelated structure. A real change of electronic state at a given structure shows against its single point, and is then listed as a doubt."}, "known_errors": ["This sort of step missed our check against measurements. Against 3 measured activation energies of hydrides' and HCl's sticking on Si(001) and Ge(001), with zero-point terms added and the lowest of our mechanisms for each, r²SCAN+rVV10 was off by 0.33 eV on average (98% of their mean size), and too low in each. On the same structures the error was 0.26 eV (77%) in HSE06-D3(BJ), 0.21 eV (62%) in rev-vdW-DF2, 0.19 eV (57%) in RPBE. An apparent activation energy of sticking is only a rough measure of the saddle's energy from the gas.", "In 94 random steps of this kind, a second search with two to four times the tries found a path more than 0.1 eV lower, or one with no barrier, in 6, where barriers averaged 1.0 eV. Six slower ones hadn't ended, and neither search can find a mechanism that wasn't among its routes.", "On our structures, mostly of non-metals, VASP's single points repeated 133 of r²SCAN+rVV10's barriers to 0.008 eV on average (1% of their mean size), and 159 reaction energies to 0.012 eV (1%). A finer k-mesh moved such values by under 0.01 eV on average (under 1%), and by 0.17 eV at most.", "Energies are electronic ones, extrapolated to no smearing, with no zero-point, thermal or entropy terms and no spin–orbit coupling. They hold for this slab and coverage, and the slab's size wasn't varied for this case."], "reacting_bonds": {"site_and_mechanism": "Al(CH₃)₂ goes to the As atom and CH₃ to the Al atom", "bonds_to_form": ["Al73–As4", "C74–Al8"], "bonds_to_break": ["Al73–C74"]}, "outcome": "One saddle was found on the path.", "values": [{"quantity": "barrier", "definition": "The energy of the saddle less that of the adsorbed complex. The path itself starts 0.22 eV above the latter, and no barrier between those two was calculated.", "eV": {"r²SCAN+rVV10": 0.36, "HSE06-D3(BJ)": 0.32, "rev-vdW-DF2": 0.16, "RPBE": -0.05, "ωB97M-V": 0.22}, "agreement": "The slab's 4 methods with dispersion span 0.20 eV, or 56% of r²SCAN+rVV10's value. RPBE, without dispersion, has the opposite sign to r²SCAN+rVV10.", "zero_point_term_to_add_eV": {"r²SCAN+rVV10": -0.03}}, {"quantity": "saddle's energy from the gas", "definition": "The energy of the saddle less that of the reactants apart. It's negative where the saddle lies below the gas's level.", "eV": {"r²SCAN+rVV10": -1.32, "HSE06-D3(BJ)": -1.5, "rev-vdW-DF2": -1.12, "RPBE": -0.35, "ωB97M-V": -1.38}, "agreement": "The slab's 4 methods with dispersion agree on the sign, and span 0.38 eV, or 29% of r²SCAN+rVV10's value. RPBE, without dispersion, has the same sign as r²SCAN+rVV10.", "zero_point_term_to_add_eV": {"r²SCAN+rVV10": 0.05}}, {"quantity": "reverse barrier", "definition": "The energy of the saddle less that of the path's end.", "eV": {"r²SCAN+rVV10": 0.26, "HSE06-D3(BJ)": 0.34, "rev-vdW-DF2": 0.27, "RPBE": 0.0, "ωB97M-V": 0.33}, "agreement": "The slab's 4 methods with dispersion span 0.08 eV, or 31% of r²SCAN+rVV10's value.", "zero_point_term_to_add_eV": {"r²SCAN+rVV10": 0.0}}, {"quantity": "largest rise", "definition": "Each method's own largest rise from one state to a later one, between the reactants and the products, among the states that it calculated. In r²SCAN+rVV10 it's from the adsorbed complex to the saddle.", "eV": {"r²SCAN+rVV10": 0.36, "HSE06-D3(BJ)": 0.32, "rev-vdW-DF2": 0.16, "RPBE": 0.03, "ωB97M-V": 0.22}, "agreement": "The slab's 4 methods with dispersion span 0.20 eV, or 56% of r²SCAN+rVV10's value.", "zero_point_term_to_add_eV": {"r²SCAN+rVV10": -0.03}}, {"quantity": "adsorption energy", "definition": "The energy of the adsorbed complex less that of the reactants apart. It's negative where the gas binds, before it reacts. Only places near the reacting sites were searched.", "eV": {"r²SCAN+rVV10": -1.68, "HSE06-D3(BJ)": -1.82, "rev-vdW-DF2": -1.28, "RPBE": -0.31, "ωB97M-V": -1.6}, "agreement": "The slab's 4 methods with dispersion agree on the sign, and span 0.54 eV, or 32% of r²SCAN+rVV10's value. RPBE, without dispersion, has the same sign as r²SCAN+rVV10.", "zero_point_term_to_add_eV": {"r²SCAN+rVV10": 0.08}}, {"quantity": "reaction energy", "definition": "The energy of the path's end less that of the reactants apart. It's negative where the step releases energy. The product is the minimum in which this path ends, and may not be the lowest.", "eV": {"r²SCAN+rVV10": -1.58, "HSE06-D3(BJ)": -1.84, "rev-vdW-DF2": -1.39, "RPBE": -0.36, "ωB97M-V": -1.71}, "agreement": "The slab's 4 methods with dispersion agree on the sign, and span 0.45 eV, or 28% of r²SCAN+rVV10's value. RPBE, without dispersion, has the same sign as r²SCAN+rVV10.", "zero_point_term_to_add_eV": {"r²SCAN+rVV10": 0.05}}, {"quantity": "reaction energy to the lowest product found", "definition": "The same equation's energy, to the lowest product found, which DFT relaxed from a form that this or a like step had reached. This case's series take this value. Its route or site, before it relaxed: Al(CH₃)₂ goes to the As atom and CH₃ to the Al atom. In it As4 is bonded to Al7, Al16, Al73 and Al8; Al8 is bonded to C74, As5, As20 and As4; Al73 is bonded to C82, C78, As4 and As6; C74 is bonded to H77, H76, H75 and Al8.", "eV": {"r²SCAN+rVV10": -1.83, "HSE06-D3(BJ)": -2.06, "rev-vdW-DF2": -1.55, "RPBE": -0.68, "ωB97M-V": -1.81}, "agreement": "The slab's 4 methods with dispersion agree on the sign, and span 0.51 eV, or 28% of r²SCAN+rVV10's value. RPBE, without dispersion, has the same sign as r²SCAN+rVV10."}], "rate_constants": {"about": "log₁₀ of rates in s⁻¹ over one saddle at one site, by harmonic transition-state theory. Each takes its method's energies, and r²SCAN+rVV10's quantum vibrations of the atoms that the zero-point terms cover, with those under 50 cm⁻¹ raised to that. The spread is that of the methods with dispersion. It isn't the whole error, since tunnelling, other paths, anharmonic motion and the other atoms' entropy are left out. None is given where a barrier is too low for the theory, or from a molecule that the method binds by under 3kT. They haven't been checked against measurements, and aren't rates of growth or etching.", "tables": [{"of": "From the adsorbed complex over the saddle. The molecule can desorb instead, so this doesn't rank gases by how readily they react.", "rates": [{"celsius": 400, "log10_per_second": {"r²SCAN+rVV10": 11.5, "HSE06-D3(BJ)": 11.8, "rev-vdW-DF2": null, "RPBE": null, "ωB97M-V": null}}, {"celsius": 550, "log10_per_second": {"r²SCAN+rVV10": 12.0, "HSE06-D3(BJ)": 12.2, "rev-vdW-DF2": null, "RPBE": null, "ωB97M-V": null}}, {"celsius": 700, "log10_per_second": {"r²SCAN+rVV10": 12.3, "HSE06-D3(BJ)": null, "rev-vdW-DF2": null, "RPBE": null, "ωB97M-V": null}}]}, {"of": "Backwards from the path's end over the saddle.", "rates": [{"celsius": 400, "log10_per_second": {"r²SCAN+rVV10": 10.9, "HSE06-D3(BJ)": 10.3, "rev-vdW-DF2": 10.9, "RPBE": null, "ωB97M-V": 10.4}, "spread_in_decades": 0.6}, {"celsius": 550, "log10_per_second": {"r²SCAN+rVV10": 11.3, "HSE06-D3(BJ)": 10.8, "rev-vdW-DF2": 11.2, "RPBE": null, "ωB97M-V": 10.8}, "spread_in_decades": 0.5}, {"celsius": 700, "log10_per_second": {"r²SCAN+rVV10": 11.5, "HSE06-D3(BJ)": 11.1, "rev-vdW-DF2": 11.5, "RPBE": null, "ωB97M-V": 11.2}, "spread_in_decades": 0.4}]}]}, "states": {"about": "All of these are r²SCAN+rVV10's, unless a key names another method. An atom's number is its place in the cell, and a bonded neighbour is any atom within about 1.3 times the sum of the covalent radii, which at a saddle can be a mere contact. Energies count from the surface before the step, with any arriving gas far away. An imaginary wavenumber is from DFT's curvature along a direction that the optimiser's model gave, so its size is a lower limit. A slab's gap and edges are those of the whole thin slab at its k-points, surface states and underside included, so they aren't the material's own. Those points omit Γ, so they can overstate even the slab's gap, and serve only to compare states. Where a molecule has no bound empty level, its LUMO is a state of its box. The dipole is the whole cell's, and is positive where its positive end is on top.", "in_order": [{"state": "the surface before the step", "is": "a minimum", "bonded_neighbours_Å": {"As4": "Al7 2.41, Al8 2.41, Al16 2.46", "Al8": "As5 2.41, As20 2.41, As4 2.41"}, "bader_charges_e": {"As4": -1.93, "Al8": 1.97}, "gap_eV": {"r²SCAN+rVV10": 1.86, "HSE06-D3(BJ)": 2.21}, "band_edges_from_the_vacuum_eV": {"r²SCAN+rVV10": {"highest_filled": -5.81, "lowest_empty": -3.95}, "HSE06-D3(BJ)": {"highest_filled": -6.01, "lowest_empty": -3.8}}, "dipole_e_Å": 0.06}, {"state": "the arriving gas", "is": "a molecule of AlC₃H₉", "lengths_Å": {"Al73–C74": 1.95}, "bonded_neighbours_Å": {"Al73": "C82 1.95, C78 1.95, C74 1.95", "C74": "H76 1.09, H77 1.09, H75 1.10, Al73 1.95"}, "bader_charges_e": {"Al73": 2.35, "C74": -0.75}, "homo_lumo_gap_eV": {"r²SCAN+rVV10": 5.76, "HSE06-D3(BJ)": 6.41}}, {"state": "the adsorbed complex", "is": "a minimum off the path, the lowest that was found with the gas whole, which may lie at another site", "energy_eV": -1.68, "lengths_Å": {"Al73–C74": 2.1, "Al73–As4": 2.41, "C82–Al7": 2.17}, "bonded_neighbours_Å": {"As4": "Al73 2.41, Al16 2.42, Al8 2.49, Al7 2.49", "Al7": "C82 2.17, As19 2.45, As6 2.45, As4 2.49, Al73 2.81", "Al73": "C78 1.94, C74 2.10, C82 2.10, As4 2.41, Al8 2.81, Al7 2.81", "C74": "H75 1.09, H76 1.10, H77 1.10, Al73 2.10, Al8 2.17", "C82": "H84 1.09, H83 1.10, H85 1.10, Al73 2.10, Al7 2.17"}, "bader_charges_e": {"As4": -2.18, "Al7": 2.14, "Al73": 2.37, "C74": -0.99, "C82": -0.99, "sum over the atoms from the gas": -0.07}, "gap_eV": {"r²SCAN+rVV10": 1.97, "HSE06-D3(BJ)": 2.33}, "dipole_e_Å": 0.44, "other_bonds_since_the_reactants": "Al7–Al73, Al7–C82 and Al8–Al73 formed"}, {"state": "the path's start", "is": "a minimum", "energy_eV": -1.46, "lengths_Å": {"Al73–As4": 2.5, "C74–Al8": 2.1, "Al73–C74": 2.17}, "bonded_neighbours_Å": {"As4": "Al7 2.42, Al16 2.42, Al73 2.50, Al8 2.50", "Al8": "C74 2.10, As20 2.45, As5 2.45, As4 2.50, Al73 2.81", "Al73": "C82 1.95, C78 1.97, C74 2.17, As4 2.50, Al8 2.81", "C74": "H76 1.09, H77 1.10, H75 1.10, Al8 2.10, Al73 2.17"}, "bader_charges_e": {"As4": -2.13, "Al8": 2.15, "Al73": 2.35, "C74": -0.98, "sum over the atoms from the gas": -0.05}, "gap_eV": {"r²SCAN+rVV10": 1.93, "HSE06-D3(BJ)": 2.29}, "dipole_e_Å": 0.29, "other_bonds_since_the_reactants": "Al8–Al73 formed"}, {"state": "the saddle", "is": "a saddle", "energy_eV": -1.32, "lengths_Å": {"Al73–As4": 2.42, "C74–Al8": 1.99, "Al73–C74": 2.88}, "angles_deg": {"C74–Al73–As4": 83, "Al73–C74–Al8": 82}, "imaginary_wavenumber_per_cm": 33, "bonded_neighbours_Å": {"As4": "Al7 2.41, Al73 2.42, Al16 2.43, Al8 2.52", "Al8": "C74 1.99, As20 2.46, As5 2.46, As4 2.52", "Al73": "C82 1.94, C78 1.95, As4 2.42", "C74": "H76 1.09, H75 1.10, H77 1.10, Al8 1.99"}, "bader_charges_e": {"As4": -2.16, "Al8": 2.19, "Al73": 2.29, "C74": -0.77, "sum over the atoms from the gas": -0.02}, "gap_eV": {"r²SCAN+rVV10": 1.88, "HSE06-D3(BJ)": 2.24}, "dipole_e_Å": 0.32}, {"state": "the path's end", "is": "a minimum", "energy_eV": -1.58, "lengths_Å": {"Al73–As4": 2.43, "C74–Al8": 1.96, "Al73–C74": 4.88}, "bonded_neighbours_Å": {"As4": "Al7 2.42, Al73 2.43, Al16 2.47, Al8 2.56", "Al8": "C74 1.96, As5 2.46, As20 2.49, As4 2.56", "Al73": "C82 1.95, C78 1.95, As4 2.43", "C74": "H76 1.09, H75 1.09, H77 1.09, Al8 1.96"}, "bader_charges_e": {"As4": -2.12, "Al8": 2.19, "Al73": 2.26, "C74": -0.74, "sum over the atoms from the gas": -0.07}, "gap_eV": {"r²SCAN+rVV10": 1.93, "HSE06-D3(BJ)": 2.29}, "dipole_e_Å": 0.34}]}, "structures": {"about": "Positions in Å of the reacting groups and the atoms that hold them, with the vacuum along +z. The slab is periodic in its plane, so two bonded atoms may be printed a cell apart. The minima and saddles are r²SCAN+rVV10's.", "the path's start": "As4 1.98 4.00 15.30; As5 5.98 4.00 15.51; Al7 -0.06 5.24 14.90; Al8 4.02 5.44 15.19; Al16 2.03 2.69 13.26; As20 4.00 7.01 13.32; Al73 2.38 5.19 17.46; C74 3.92 6.62 16.92; H75 4.91 6.94 16.58; H76 3.29 7.51 16.85; H77 4.15 6.42 17.98; C78 0.78 6.32 17.61; H79 -0.12 5.73 17.82; H80 0.86 7.04 18.44; H81 0.59 6.95 16.73; C82 3.07 4.03 18.86; H83 3.29 4.58 19.78; H84 2.34 3.25 19.12; H85 3.99 3.53 18.55", "the saddle": "As4 2.00 4.18 15.18; As5 6.00 4.00 15.50; Al7 -0.12 5.26 14.80; Al8 4.10 5.56 15.33; Al16 2.02 2.67 13.27; As20 4.02 7.01 13.34; Al73 2.20 4.15 17.59; C74 3.90 6.43 17.10; H75 4.78 7.07 17.23; H76 3.02 7.07 17.21; H77 3.95 5.77 17.99; C78 0.86 5.24 18.47; H79 -0.09 4.70 18.53; H80 1.15 5.51 19.50; H81 0.66 6.18 17.94; C82 3.40 2.87 18.42; H83 3.75 3.20 19.41; H84 2.88 1.92 18.57; H85 4.28 2.67 17.81", "the path's end": "As4 2.03 4.14 15.28; As5 6.02 3.98 15.52; Al7 -0.12 5.17 14.84; Al8 4.15 5.57 15.42; Al16 2.02 2.75 13.23; As20 4.01 6.97 13.37; Al73 1.92 2.15 16.66; C74 3.95 6.57 17.09; H75 4.79 7.25 17.24; H76 3.03 7.16 17.10; H77 3.92 5.88 17.93; C78 0.21 1.46 17.32; H79 -0.62 1.46 16.61; H80 0.31 0.46 17.76; H81 -0.13 2.13 18.12; C82 3.62 1.49 17.34; H83 3.94 2.14 18.16; H84 3.55 0.48 17.75; H85 4.46 1.54 16.63"}, "run_times": ["relaxations with the learned potential PET-MAD and D3(BJ) (72 atoms): 16 s on 8 vCPUs (AMD EPYC).", "search for the step's paths with the learned potential PET-MAD and D3(BJ) (85 atoms): 1,927 s on 16 vCPUs (AMD EPYC).", "r²SCAN+rVV10 relaxation in our DFT code, with the learned potential PET-MAD choosing the steps, 8 runs (72 to 85 atoms): 48 to 267 s each on 16 vCPUs (AMD EPYC, AMD EPYC 9755, Intel Xeon).", "r²SCAN+rVV10 single point in our DFT code, with a search for lower electronic states, 11 runs (72 to 85 atoms): 77 to 460 s each on 16 vCPUs (AMD EPYC, AMD EPYC 9755, Intel Xeon, Intel Xeon Platinum 8488C).", "r²SCAN+rVV10 relaxation of a molecule in our DFT code, with the learned potential PET-MAD choosing the steps (13 atoms): 23 s on 8 vCPUs (AMD EPYC).", "r²SCAN+rVV10 single point of a molecule in our DFT code, with a search for lower electronic states (13 atoms): 24 s on 8 vCPUs (AMD EPYC).", "r²SCAN+rVV10 search for saddles and their ends in our DFT code, with the learned potential PET-MAD choosing the steps (85 atoms): 1,868 s on 16 vCPUs (AMD EPYC).", "search for the lowest product with the learned potential PET-MAD and D3(BJ) (85 atoms): 250 s on 16 vCPUs (AMD EPYC).", "rev-vdW-DF2 single point in our DFT code, with a search for lower electronic states, 2 runs (72 to 85 atoms): 54 to 148 s each on 16 vCPUs (AMD EPYC, AMD EPYC 9755).", "RPBE single point in our DFT code, with a search for lower electronic states, 2 runs (72 to 85 atoms): 41 to 133 s each on 16 vCPUs (AMD EPYC, AMD EPYC 9755).", "HSE06-D3(BJ) single point in our DFT code, with a search for lower electronic states (85 atoms): 26 s on one H100.", "ωB97M-V single point in our DFT code, with a search for lower electronic states (85 atoms): 52 s on one H100.", "rev-vdW-DF2 single point of a molecule in our DFT code, with a search for lower electronic states (13 atoms): 16 s on 8 vCPUs (AMD EPYC).", "RPBE single point of a molecule in our DFT code, with a search for lower electronic states (13 atoms): 10 s on 8 vCPUs (AMD EPYC).", "HSE06-D3(BJ) single point of a molecule in our DFT code, with a search for lower electronic states (13 atoms): 24 s on 8 vCPUs (AMD EPYC).", "ωB97M-V single point of a molecule in our DFT code, with a search for lower electronic states (13 atoms): 51 s on 8 vCPUs (AMD EPYC).", "HSE06-D3(BJ) single point in our DFT code, with a search for lower electronic states (72 atoms): 22 s on one H200.", "ωB97M-V single point in our DFT code, with a search for lower electronic states (72 atoms): 50 s on one H200.", "rev-vdW-DF2 single points on 4 structures in our DFT code, with a search for lower electronic states (85 atoms): 282 s on 16 vCPUs (AMD EPYC).", "RPBE single points on 4 structures in our DFT code, with a search for lower electronic states (85 atoms): 237 s on 16 vCPUs (AMD EPYC).", "HSE06-D3(BJ) single points on 4 structures in our DFT code, with a search for lower electronic states (85 atoms): 80 s on one H100.", "ωB97M-V single points on 4 structures in our DFT code, with a search for lower electronic states (85 atoms): 213 s on one H100.", "r²SCAN+rVV10 force constants by finite differences in our DFT code, 5 runs (72 to 85 atoms): 349 to 3,142 s each on 16 vCPUs (AMD EPYC, Intel Xeon).", "r²SCAN+rVV10 force constants by finite differences in our DFT code (13 atoms): 209 s on 8 vCPUs (AMD EPYC)."]}